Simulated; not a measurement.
{"series": "A molecule breaks one of a surface atom's bonds (the etchant: HF; the proton's relay: H₂O; the surface: β-Si₃N₄(0001) with 6.0 OH and 6.0 NH per nm²; the site: 1; the atom's end groups: (OH); the atom's bonds to the solid: 3; the kind of bond: one to the solid)", "what_changes": "the bond", "about": "These values are gathered from the members' own records, and the series may have further members that aren't given here. A pair of members is compared in the methods that have both. The methods disagree on it if two put it in opposite orders, each by more than any stated margin, and it's otherwise too close to tell if one is within that margin. Signs are counted likewise. A percentage is null where the mean size is within the margin. Agreement between methods doesn't show that they're right.", "quantities": [{"quantity": "the adsorption energy, in eV", "methods_and_checks": ["Plane-wave PAW DFT on slabs in VASP 6.6.1, with no zero-point terms. A learned potential proposed the structures, r²SCAN+rVV10 converged them, and any other method is a single point on those. Where 17 saddles from the same search were set against experiments, mostly for small molecules on silicon and metals, r²SCAN+rVV10's energy from the gas was off by 0.38 eV on average (70% of their mean size), and too low in 16. Against seven measured activation energies of eliminations from silanes, halodisilanes and germanes in the gas, r²SCAN+rVV10 with zero-point terms was off by 0.18 eV on average (8%), and missed our mark on the changes between like reactions (0.28 eV off, or about 100% of their mean size). On those molecules ωB97M-V (7%) and CCSD(T) (5%) met our marks. The highest step of one atom's removal didn't predict the measured activation energies of eight whole etches of Si and SiO₂, and missed our mark. Three of those, all by halogens or their atoms, had a stage for which no path to a stable product was found, and the other five were off by 0.8 eV on average (about 80%). These checks, and any counts of repeated searches, are from calculations in our DFT code, another code. The quickest 26 of 28 steps that were searched afresh in both codes had the same sort of outcome, though in one a search found only a part of the path. Their r²SCAN+rVV10 barriers and other energies differed by a mean 0.018 eV (under 2%), and by at most 0.05 eV but for two reaction energies (0.13 and 0.28 eV), whose searches probably found different products. The other 2 weren't compared. RPBE has no dispersion term, so can put a state that dispersion binds, as it does a large adsorbed molecule, far too high. The methods' agreement is therefore also counted without it. A value “on a cluster” is a hybrid's on the slab, corrected to the named method on a cluster that is cut from it, and so isn't independent of that hybrid's."], "members": [{"member": "to *N (a back bond)", "note": "Its own record lists a doubt. Its path starts with one bond already parted, for which no saddle was located.", "r²SCAN+rVV10": -1.31, "CCSD(T) on a cluster": -1.05, "HSE06-D3(BJ)": -1.17, "rev-vdW-DF2": -1.18, "RPBE": -0.59, "ωB97M-V on a cluster": -1.14}, {"member": "to *NH (a back bond)", "note": "Its own record lists a doubt. The bond may stay as a dative one, so this is an addition across it.", "r²SCAN+rVV10": -1.31, "CCSD(T) on a cluster": -1.14, "HSE06-D3(BJ)": -1.17, "rev-vdW-DF2": -1.18, "RPBE": -0.53, "ωB97M-V on a cluster": -1.18}], "agreement": {"margin": 0.03, "all methods but CCSD(T) on a cluster and RPBE and ωB97M-V on a cluster": {"on_each_member's_sign": {"agree": 2, "disagree": 0}, "on_each_pair's_order": {"agree": 0, "disagree": 0, "too_close_to_tell": 1}}, "all methods": {"on_each_member's_sign": {"agree": 2, "disagree": 0}, "on_each_pair's_order": {"agree": 0, "disagree": 1}}, "HSE06-D3(BJ) against r²SCAN+rVV10": {"on_each_member's_sign": {"agree": 2, "disagree": 0}, "on_each_pair's_order": {"agree": 0, "disagree": 0, "too_close_to_tell": 1}, "mean_difference": 0.14, "mean_absolute_difference_as_percent_of_the_mean_size": 10.7, "mean_absolute_difference_in_changes_between_members_as_percent_of_their_mean_size": null}, "rev-vdW-DF2 against r²SCAN+rVV10": {"on_each_member's_sign": {"agree": 2, "disagree": 0}, "on_each_pair's_order": {"agree": 0, "disagree": 0, "too_close_to_tell": 1}, "mean_difference": 0.13, "mean_absolute_difference_as_percent_of_the_mean_size": 9.9, "mean_absolute_difference_in_changes_between_members_as_percent_of_their_mean_size": null}, "CCSD(T) on a cluster against r²SCAN+rVV10": {"on_each_member's_sign": {"agree": 2, "disagree": 0}, "on_each_pair's_order": {"agree": 0, "disagree": 0, "too_close_to_tell": 1}, "mean_difference": 0.215, "mean_absolute_difference_as_percent_of_the_mean_size": 16.4, "mean_absolute_difference_in_changes_between_members_as_percent_of_their_mean_size": null}, "RPBE against r²SCAN+rVV10": {"on_each_member's_sign": {"agree": 2, "disagree": 0}, "on_each_pair's_order": {"agree": 0, "disagree": 0, "too_close_to_tell": 1}, "mean_difference": 0.75, "mean_absolute_difference_as_percent_of_the_mean_size": 57.3, "mean_absolute_difference_in_changes_between_members_as_percent_of_their_mean_size": null}, "ωB97M-V on a cluster against r²SCAN+rVV10": {"on_each_member's_sign": {"agree": 2, "disagree": 0}, "on_each_pair's_order": {"agree": 0, "disagree": 0, "too_close_to_tell": 1}, "mean_difference": 0.15, "mean_absolute_difference_as_percent_of_the_mean_size": 11.5, "mean_absolute_difference_in_changes_between_members_as_percent_of_their_mean_size": null}}}, {"quantity": "the reaction energy, in eV", "methods_and_checks": ["Plane-wave PAW DFT on slabs in VASP 6.6.1, with no zero-point terms. A learned potential proposed the structures, r²SCAN+rVV10 converged them, and any other method is a single point on those. Where 17 saddles from the same search were set against experiments, mostly for small molecules on silicon and metals, r²SCAN+rVV10's energy from the gas was off by 0.38 eV on average (70% of their mean size), and too low in 16. Against seven measured activation energies of eliminations from silanes, halodisilanes and germanes in the gas, r²SCAN+rVV10 with zero-point terms was off by 0.18 eV on average (8%), and missed our mark on the changes between like reactions (0.28 eV off, or about 100% of their mean size). On those molecules ωB97M-V (7%) and CCSD(T) (5%) met our marks. The highest step of one atom's removal didn't predict the measured activation energies of eight whole etches of Si and SiO₂, and missed our mark. Three of those, all by halogens or their atoms, had a stage for which no path to a stable product was found, and the other five were off by 0.8 eV on average (about 80%). These checks, and any counts of repeated searches, are from calculations in our DFT code, another code. The quickest 26 of 28 steps that were searched afresh in both codes had the same sort of outcome, though in one a search found only a part of the path. Their r²SCAN+rVV10 barriers and other energies differed by a mean 0.018 eV (under 2%), and by at most 0.05 eV but for two reaction energies (0.13 and 0.28 eV), whose searches probably found different products. The other 2 weren't compared. RPBE has no dispersion term, so can put a state that dispersion binds, as it does a large adsorbed molecule, far too high. The methods' agreement is therefore also counted without it. A value “on a cluster” is a hybrid's on the slab, corrected to the named method on a cluster that is cut from it, and so isn't independent of that hybrid's."], "members": [{"member": "to *N (a back bond)", "note": "Its own record lists a doubt. It's to the lowest product found, which is at another bond or site than the path. The path's own is -0.15 eV in r²SCAN+rVV10.", "r²SCAN+rVV10": -0.35, "HSE06-D3(BJ)": -0.16, "rev-vdW-DF2": -0.2, "RPBE": 0.01}, {"member": "to *NH (a back bond)", "note": "Its own record lists a doubt. The bond may stay as a dative one, so this is an addition across it. It's to the lowest product found. The path's own is +0.59 eV in r²SCAN+rVV10. ", "r²SCAN+rVV10": 0.22, "HSE06-D3(BJ)": 0.41, "rev-vdW-DF2": 0.3, "RPBE": 0.84}], "agreement": {"margin": 0.03, "all methods but RPBE": {"on_each_member's_sign": {"agree": 2, "disagree": 0}, "on_each_pair's_order": {"agree": 1, "disagree": 0}}, "all methods": {"on_each_member's_sign": {"agree": 1, "disagree": 0, "too_close_to_tell": 1}, "on_each_pair's_order": {"agree": 1, "disagree": 0}}, "HSE06-D3(BJ) against r²SCAN+rVV10": {"on_each_member's_sign": {"agree": 2, "disagree": 0}, "on_each_pair's_order": {"agree": 1, "disagree": 0}, "mean_difference": 0.19, "mean_absolute_difference_as_percent_of_the_mean_size": 66.7, "mean_absolute_difference_in_changes_between_members_as_percent_of_their_mean_size": 0.0}, "rev-vdW-DF2 against r²SCAN+rVV10": {"on_each_member's_sign": {"agree": 2, "disagree": 0}, "on_each_pair's_order": {"agree": 1, "disagree": 0}, "mean_difference": 0.115, "mean_absolute_difference_as_percent_of_the_mean_size": 40.4, "mean_absolute_difference_in_changes_between_members_as_percent_of_their_mean_size": 12.3}, "RPBE against r²SCAN+rVV10": {"on_each_member's_sign": {"agree": 1, "disagree": 0, "too_close_to_tell": 1}, "on_each_pair's_order": {"agree": 1, "disagree": 0}, "mean_difference": 0.49, "mean_absolute_difference_as_percent_of_the_mean_size": 171.9, "mean_absolute_difference_in_changes_between_members_as_percent_of_their_mean_size": 45.6}}}]}